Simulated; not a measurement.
{"formula": "Ca6InSi2", "space_group": "Immm", "property": "electric field gradients and quadrupole couplings", "method": {"name": "r²SCAN", "program": "dft", "known_error": "In our tests on 74 crystals, none a known magnet or with a U, 83 quadrupole couplings lay typically 10% from the measured ones, but small ones can be far off, and in four salts with nearly degenerate d orbitals Fe's Mössbauer splittings were mostly 1.6 to 3 times too large."}, "notes": ["Spin–orbit coupling is left out, which can move the gradients at and beside In. In our tests it moved some heavy elements' by next to nothing, and Bi's in Bi₂Se₃ by over half.", "The gradients are those of the magnetic state, whose order, uneven filling of the orbitals or slight distortion can give a site a gradient or an asymmetry that the structure's symmetry forbids. An NQR line leaves out the hyperfine field of that order, which would split it."], "caution": "Some of these results are doubtful; see the notes after them.", "structure": {"cell": {"a": 9.985, "b": 9.899, "c": 10.849}, "sites": [["Ca", "8l", 0, 0.3132, 0.332], ["Ca", "8m", 0.1979, 0, 0.2465], ["Ca", "8n", 0.1823, 0.2803, 0], ["In", "2a", 0, 0, 0], ["In", "2c", 0.5, 0.5, 0], ["Si", "4e", 0.3355, 0, 0], ["Si", "4j", 0.5, 0, 0.3882]], "relaxed_in": "r²SCAN", "starting_structure": "a calculated one from the Alexandria database"}, "values": {"sites": null}, "ground_state": {"method": "r²SCAN", "program": "dft", "energy_above_hull_meV_per_atom": 51, "magnetic_order": "ferromagnetic", "kind_of_order_is_decided_in_this_method": false}, "notes_on_the_results": {"notes": ["The gradients are for atoms at rest. Vzz is the tensor's principal value of largest size, in 10²¹ V/m², and η its asymmetry. C_Q is the size of eQVzz/h, for ¹¹⁵In, which has spin 9/2 and Q = +772 mb (Stone, IAEA, INDC(NDS)-0833, 2021). A site's number counts its element's sites in the structure's order. None is given as a value, since a gradient at In didn't settle.", "At In1, Vzz = +14.7 along a (towards a neighbouring Si) and η = 0.38, so ¹¹⁵In has C_Q = 275 MHz and its highest NQR line at 45.2 MHz. A coarser mesh of k-points changes it by 16%.", "The gradient at In2 didn't settle, since its Vzz of about +0.12 changes by 0.35 on a coarser mesh of k-points.", "By Löwdin's projections, In1's p orbital along the axis of Vzz holds 0.68 electrons, and the two across it 1.05 each on average. These counts move charge from anions to cations, so they compare only between sites with like neighbours, and to about 0.03 electron. In our tests such counts followed large changes of a gradient, but not always those of about 10%.", "Vzz at other sites: Ca1 +0.90, Ca2 +3.20 (with η = 0.81, so of unsure sign), Ca3 −2.88, Si1 +7.03, Si2 +1.82.", "At another element's site that isn't called unsure, a coarser mesh of k-points may change the gradient by up to a quarter, or by 0.04 × 10²¹ V/m² where it is small.", "The remaining notes are on the crystal's structure and ground state.", "The magnetic order is undecided, since a rougher run with opposed spins, which are slight within the atomic spheres, ended near or below parallel spins and wasn't followed up. DFT often gives a metal weak moments that the real one lacks, so this one's may not be real."]}, "run_times": {"this_property": ["r²SCAN single point with electric field gradients, 2 runs (18 atoms, spin-polarised): 54 s (192 k-points) and 65 s (7×7×7 k-mesh) on 16 vCPUs (AMD EPYC).", "r²SCAN single point (18 atoms, 192 k-points, spin-polarised): 58 s on 16 vCPUs (AMD EPYC).", "Together these used 47 vCPU-minutes."]}}